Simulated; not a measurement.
{"formula": "Sc6P3Se2S", "space_group": "C2/m", "property": "Bader charges", "method": {"name": "r²SCAN, with Bader's analysis of the density", "program": "our DFT code", "known_error": "In our tests on over 100 crystals, our DFT code's and VASP's mean charges of an element differed by 0.01 e in the median, and by about 0.3 e at most, in perchlorates, where our DFT code's match a calculation with all the electrons."}, "notes": ["A Bader charge is not an oxidation state: in a salt it's usually smaller, and in an alloy it also counts how the atoms share the space.", "Our own script averages the atoms' charges, and gives any maximum of the density on a bond between two like atoms of a non-metal or metalloid to those atoms.", "Electrons between the atoms, as in an electride, count as an atom's unless the density has a maximum there."], "structure": {"cell": {"a": 16.552, "b": 3.766, "c": 7.612, "beta": 104.05}, "sites": [["Sc", "4i", 0.161, 0, 0.0975], ["Sc", "4i", 0.1684, 0, 0.569], ["Sc", "4i", 0.4945, 0, 0.7545], ["P", "2a", 0, 0, 0], ["P", "4i", 0.3326, 0, 0.6653], ["Se", "4i", 0.3337, 0, 0.1664], ["S", "2c", 0, 0, 0.5]], "relaxed_in": "r²SCAN", "starting_structure": "a calculated one from the Alexandria database"}, "values": {"mean_charges_e": {"Sc": 1.67, "P": -1.9, "Se": -1.41, "S": -1.5}, "mean_basin_volumes_Å3": {"Sc": 10.8, "P": 27.1, "Se": 28.6, "S": 26.5}}, "ground_state": {"method": "r²SCAN", "program": "our DFT code", "energy_above_hull_meV_per_atom": 13, "magnetic_order": "none"}, "run_times": {"this_property": ["Our DFT code, r²SCAN single point with Bader charges (12 atoms, 450 k-points): 21 s on 16 vCPUs (AMD EPYC)."]}}